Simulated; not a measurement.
{"property": "core-level binding energies and their shifts (XPS)", "surface": "bare In₀.₅Ga₀.₅As(110)", "species": "HCOOH (formic acid), adsorbed whole. 1 of its O is bonded to 1 Ga of the surface.", "structure_from": "r²SCAN+rVV10 in our DFT code relaxed it, after a search with a learned potential. It's the lowest structure found in which the adsorbate stays whole, and its reactions, which may lead lower, weren't searched for. In that functional it lies at -0.91 eV from the clean slab and the free adsorbate.", "series": ["Core levels after adsorption of HCOOH on the bare (110) faces of zinc-blende semiconductors, changing the compound"], "slab": "The slab was cut from the bulk crystal, with 5 atomic layers and a bare, relaxed back. The lowest 2 are held. Here its cell has 30 As, 15 In, 15 Ga, 2 O, C and 2 H in all, on 1.46 nm², which makes 0.69 of the added species per nm². The alloy is modelled as ordered, with alternate cube planes of In and Ga, so that the two alternate along the face's chains.", "definition": "A binding energy is the energy that takes one electron out of that atom's core shell, with the other electrons relaxed and the nuclei held, as in the main line of an X-ray photoelectron spectrum (XPS). It counts from the clean face's vacuum level, with the substrate's own lines held where they are on the clean face, as spectra are aligned in practice. A measured spectrum counts from the sample's Fermi level, and so lies several eV lower, so it's the distances between the lines here, the substrate's included, that compare with one. A shift is this line less the other, so that a positive one is a higher binding energy. Its initial-state part is the change in the depth of the shell's Kohn–Sham level without a hole, and its final-state part is the rest, which is negative where the hole is better screened. Satellites, multiplets and vibrations are left out.", "method": "Plane-wave PAW DFT in VASP 6.6.1, in r²SCAN, HSE06 and PBEsol, all on that one structure, with a cutoff of 450 eV, real-space projectors, Gaussian smearing of 0.05 eV, a shifted 2×2 mesh, and the Coulomb kernel cut off across the vacuum. The PAW files are As_GW, In_d, Ga_d, O, C and H. Each energy is the difference of two self-consistent total energies, with and without the hole (ΔSCF). The hole is spherical and has no spin, and the rest of the core is frozen. The runs have no spin. The electron leaves the slab. Our own classical correction turns the thin slab, with a hole in every cell, into a thick solid with one hole. It treats the hole as a charge in a layered dielectric (after Komsa and Pasquarello, Phys. Rev. Lett. 110, 095505, 2013), whose permittivity is the slab's own answer to a field in r²SCAN. With a hole the bands' fillings are held, with few or no empty bands, so VASP's warnings of too few bands and of their order are expected. The energy is minimised until a step gains under 3 meV, or for at most 16 steps (twice, if those still gain over 30), in PBEsol from the ground state's orbitals, and then in each other functional from the last one's. That aims at the state which grows out of the ground state, though where the hole pulls an empty level down, electrons can drift into it. HSE06 took one point of that mesh, plus r²SCAN's change from there to the whole mesh. Charges are Bader's, from critic2, and count the hole's own. They're only a rough guide to a shift, since a hole makes its atom's basin swell, and the border between two atoms of one element moves easily. So a species' gain of Bader electrons overstates what the hole draws from the slab, most of all where its atom is bonded to the surface. A bond here is a distance within about 0.4 Å of the sum of two covalent radii.", "scale": "The calculation gives only differences, so each functional is made to match one measured line of each element, which no shift depends on: O 1s at 539.9 eV in H2O gas (as given by Ozaki et al., 2016); C 1s at 290.84 eV in CH4 gas (as given by Wang and Chong, 2025); Ga 2p3/2 at 1116.4 eV from the Fermi level in gallium (as given by the X-Ray Data Booklet), with HSE06 made to match r²SCAN on GaMe3 gas instead; As 3d5/2 at 41.7 eV from the Fermi level in arsenic (as given by the X-Ray Data Booklet), with HSE06 made to match r²SCAN on AsH3 gas instead; In 3d5/2 at 443.9 eV from the Fermi level in indium (as given by the X-Ray Data Booklet), with HSE06 made to match r²SCAN on InMe3 gas instead. ", "known_errors": "Our lab check was on bare and ended faces of Si, Ge, diamond and SiC, small organic molecules on Si and Ge, and bare III–V faces. r²SCAN missed 31 measured shifts between two lines of one element in one sample by 0.12 eV on average, or 25% of their mean size (HSE06 by 0.12 eV and PBEsol by 0.14 eV), and by 0.6 at most, and had the right sign in 24 of the 25 of 0.2 eV or more. It missed 6 distances between lines of unlike elements by 0.17 eV on average, or 0.06% (HSE06 by 0.16 eV and PBEsol by 0.24 eV), and by 0.3 at most. In a change of those from one species or surface to another it missed by 0.23 eV, or 25% of the changes' mean size. That met our own marks. It had no case like this one, with such a species on this sort of substrate, so these values' errors may be larger. The scale of Ga, As and In is set in a metallic crystal, and carries over to other materials less well. On such scales r²SCAN's binding energies of gases were off from measurements by -0.1 to +0.1 eV for Sn, -1.2 to -0.3 eV for Ti, -1.1 to -0.3 eV for Cr, +0.3 to +0.4 eV for Fe and +0.2 to +0.9 eV for Co (at most 0.3%), and no other element was tested. A distance between such a line and another element's has that error too, and shifts between like compounds should be surer. On the molecules by which we chose the PAW files, r²SCAN's shifts differed on average from those of all-electron PySCF, whose whole core relaxes, by 0.03 eV for O (2%; 8 molecules; 0.05 eV in the final-state part alone), 0.05 eV for C (1%; 10 molecules; 0.03 eV in the final-state part alone), 0.04 eV for Ga (2%; 4 molecules; 0.29 eV in the final-state part alone), 0.07 eV for As (3%; 3 molecules; 0.03 eV in the final-state part alone) and 0.04 eV for In (2%; 3 molecules; 0.08 eV in the final-state part alone). In tests on a few insulators and semiconductors, a line moved by 0.03 eV on average and 0.16 at most with the holes twice as far apart, at the same coverage (21 holes, in PBEsol); by 0.03 eV on average and 0.10 at most with a thicker slab (9 holes, in PBEsol); by 0.01 eV on average and 0.08 at most with a finer k-mesh (15 holes, in PBEsol); by 0.03 eV on average and 0.13 at most with a cutoff of 600 eV and exact projectors (9 holes, in r²SCAN). Between our thin slabs of one compound, the distance of the substrate's own lines from each other varies by up to about 0.4 eV (0.7 in SrTiO₃). No shift of a surface species from a free molecule was checked against measurements, and such a one also has the error of the face's vacuum level. The lines are for this coverage, and include the field of the species in the other cells. In three PBEsol tests outside metals, a quarter of the coverage moved a line by 0.14 to 0.37 eV, or 14 to 27% of the species' change to the vacuum level. A line also depends on its structure: bonds 0.02 Å shorter moved one molecule's Hf 4f by 0.22 eV.", "substrate": {"about": "Its own lines are of a hole on one atom near the clean slab's middle, which is only 4 Å under its outermost atoms, moved by their initial-state shifts to the mean of that element's atoms there.", "binding_energy_eV": {"In 3d5/2": {"r²SCAN": 449.01, "HSE06": 448.97, "PBEsol": 448.91}, "Ga 2p3/2": {"r²SCAN": 1121.79, "HSE06": 1121.81, "PBEsol": 1121.62}, "As 3d5/2": {"r²SCAN": 45.48, "HSE06": 45.52, "PBEsol": 45.56}}, "electronic_permittivity_in_the_slab's_middle_in_r²SCAN": 12.4, "change_of_the_vacuum_level_from_the_clean_face's_in_r²SCAN_eV": -0.36}, "lines": [{"line": "O 1s", "atom": "O1", "which_is": "O in HCOOH, bonded to C, and to Ga of the surface", "atoms_like_it_with_itself": 1, "bond_lengths_ang": {"C": [1.23], "surface Ga": [2.07]}, "height_over_the_clean_face's_outermost_heavy_atom_ang": 0.8, "doubt": "Its energy was slow to settle, probably as electrons drifted into a level that the hole pulls down. So every functional's value may include some or all of that transfer, and a measured line may be split, or lie higher. ", "binding_energy_eV": {"r²SCAN": 537.81, "HSE06": 537.86, "PBEsol": 537.77}, "shifts": [{"from": "free HCOOH's O bonded to C", "eV": {"r²SCAN": -1.07, "HSE06": -1.01, "PBEsol": -1.19}, "initial-state_part_in_r²SCAN_eV": 1.74, "final-state_part_in_r²SCAN_eV": -2.81}], "in_r²SCAN": {"bader_charge_without_and_with_the_hole_e": [-1.24, -0.75], "species'_gain_of_bader_electrons_with_the_hole": 0.41, "correction_for_the_hole's_images_already_included_eV": 2.1}}, {"line": "C 1s", "atom": "C2", "which_is": "C in HCOOH, bonded to H and 2 O", "atoms_like_it_with_itself": 1, "bond_lengths_ang": {"H": [1.09], "O": [1.23, 1.3]}, "height_over_the_clean_face's_outermost_heavy_atom_ang": 1.8, "doubt": "Its energy was slow to settle, probably as electrons drifted into a level that the hole pulls down. So every functional's value may include some or all of that transfer, and a measured line may be split, or lie higher. ", "binding_energy_eV": {"r²SCAN": 293.3, "HSE06": 293.72, "PBEsol": 292.97}, "shifts": [{"from": "free HCOOH's C bonded to H and 2 O", "eV": {"r²SCAN": -2.43, "HSE06": -2.2, "PBEsol": -2.62}, "initial-state_part_in_r²SCAN_eV": 1.47, "final-state_part_in_r²SCAN_eV": -3.9}], "in_r²SCAN": {"bader_charge_without_and_with_the_hole_e": [1.63, 0.43], "species'_gain_of_bader_electrons_with_the_hole": 0.74, "correction_for_the_hole's_images_already_included_eV": 1.96}}, {"line": "O 1s", "atom": "O3", "which_is": "O in HCOOH, bonded to H and C", "atoms_like_it_with_itself": 1, "bond_lengths_ang": {"H": [1.0], "C": [1.3]}, "height_over_the_clean_face's_outermost_heavy_atom_ang": 2.3, "doubt": "Its energy was slow to settle, probably as electrons drifted into a level that the hole pulls down. So every functional's value may include some or all of that transfer, and a measured line may be split, or lie higher. ", "binding_energy_eV": {"r²SCAN": 538.96, "HSE06": 539.02, "PBEsol": 538.84}, "shifts": [{"from": "free HCOOH's O bonded to H and C", "eV": {"r²SCAN": -1.8, "HSE06": -1.72, "PBEsol": -1.92}, "initial-state_part_in_r²SCAN_eV": 0.93, "final-state_part_in_r²SCAN_eV": -2.73}], "in_r²SCAN": {"bader_charge_without_and_with_the_hole_e": [-1.19, -0.78], "species'_gain_of_bader_electrons_with_the_hole": 0.44, "correction_for_the_hole's_images_already_included_eV": 2.22}}, {"line": "Ga 2p3/2", "atom": "Ga4", "which_is": "surface Ga bonded to 3 As, and to O of the species", "atoms_like_it_with_itself": 1, "bond_lengths_ang": {"As": [2.46, 2.46, 2.46], "species O": [2.07]}, "height_over_the_clean_face's_outermost_heavy_atom_ang": -0.6, "binding_energy_eV": {"r²SCAN": 1121.95, "HSE06": 1121.98, "PBEsol": 1121.77}, "shifts": [{"from": "the substrate's own line", "eV": {"r²SCAN": 0.16, "HSE06": 0.16, "PBEsol": 0.14}, "initial-state_part_in_r²SCAN_eV": -0.18, "final-state_part_in_r²SCAN_eV": 0.34}], "in_r²SCAN": {"bader_charge_without_and_with_the_hole_e": [0.86, 0.82], "correction_for_the_hole's_images_already_included_eV": 1.96}}], "agreement_of_the_functionals": {"shifts_whose_sign_they_agree_on": 4, "shifts_whose_sign_they_disagree_on": 0, "their_mean_span": "0.21 eV, or 15% of the shifts' mean size"}, "clean_face's_top_atoms'_binding_energies_in_r²SCAN_eV": ["Ga bonded to 3 As, 0.8 Å deep: 1121.99"], "structure": {"about": "In Å, with z along the outward normal. The atoms with lines are numbered, and the rest of the species and the slab's nearest atoms follow.", "cell_ang": [[10.16, 0.0, 0.0], [-0.061, 14.347, 0.0], [0.0, 0.0, 22.0]], "atoms": ["O1 0.00 0.00 0.00", "C2 -0.73 -0.13 0.98", "O3 -1.00 -1.29 1.50", "Ga4 0.44 1.39 -1.47", "H -0.66 -2.00 0.88", "H -1.21 0.71 1.49", "As -0.58 -3.36 -1.06", "As -0.56 -0.05 -3.20", "As 2.85 1.53 -1.02", "As -0.53 3.54 -0.79"]}, "run_times": ["the ground state of a slab in VASP, in PBEsol and then r²SCAN, with its answer to a field (65 atoms): 1,941 s on 16 vCPUs (AMD EPYC).", "the ground state of a slab in VASP, in PBEsol and then r²SCAN and then HSE06 (65 atoms): 2,336 s on 16 vCPUs (AMD EPYC).", "a core hole of a slab in VASP, in PBEsol and then r²SCAN, 4 runs (65 atoms): 351 to 571 s each on 16 vCPUs (AMD EPYC, Intel Xeon).", "a core hole of a slab in VASP, in PBEsol and then r²SCAN and then HSE06, 4 runs (65 atoms): 777 to 1,197 s each on 16 vCPUs (AMD EPYC, Intel Xeon)."]}